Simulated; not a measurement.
{"formula": "NH4Fe(HAsO4)2", "space_group": "P-1", "property": "effective masses", "method": {"name": "r²SCAN+U without spin–orbit coupling or phonons, as the bare bands' conductivity masses, averaged over each edge's carriers at 300 K", "program": "The DFT code and BoltzTraP2 26.3.1"}, "notes": ["A carrier's mass is the harmonic mean over directions.", "The distance to the next band is the least at one k-point, among the states within 0.1 eV of the edge.", "The moments are held in their order, which a real crystal may have lost at 300 K. Another order, even of nearly the same energy, can halve or double a heavy mass.", "Values are capped at 50 mₑ. A heavier mass is only rough, and the interpolation's noise can make it far too light.", "These masses can depend strongly on the U, and with the same U two codes differed by a quarter in one of our tests. Real carriers in such a crystal may hop as small polarons, which are left out.", "The remaining notes are on the crystal's structure and ground state.", "In our tests on oxides, the gap in r²SCAN with a U missed measured ones by 0.5 eV on average, and was about as often too wide as too narrow.", "r²SCAN+U can choose the wrong magnetic order, or give one to a crystal that really has none."], "caution": "Some of these results are doubtful; see the notes after them.", "structure": {"cell": {"a": 7.253, "b": 9.082, "c": 9.759, "alpha": 64.52, "beta": 71.25, "gamma": 70.15}, "sites": [["N", "1a", 0, 0, 0], ["N", "2i", 0.1035, 0.1561, 0.5368], ["H", "2i", 0.0491, 0.7939, 0.4368], ["H", "2i", 0.1345, 0.933, 0.0305], ["H", "2i", 0.0393, 0.1221, -0.0203], ["H", "2i", 0.1498, 0.1902, 0.4189], ["H", "2i", 0.0919, 0.7437, 0.7349], ["H", "2i", 0.1337, 0.0273, 0.591], ["H", "2i", 0.1784, 0.2006, 0.5779], ["H", "2i", 0.2239, 0.5492, 0.3041], ["H", "2i", 0.3999, 0.968, 0.7709], ["Fe", "1h", 0.5, 0.5, 0.5], ["Fe", "2i", 0.2994, 0.2733, 0.0579], ["As", "2i", 0.0445, 0.4347, 0.7853], ["As", "2i", 0.406, 0.6521, 0.7754], ["As", "2i", 0.4199, 0.8738, 0.2348], ["O", "2i", 0.0721, 0.3717, 0.21], ["O", "2i", 0.0886, 0.2771, 0.955], ["O", "2i", 0.1006, 0.6351, 0.2714], ["O", "2i", 0.2052, 0.7994, 0.6974], ["O", "2i", 0.2417, 0.054, 0.2113], ["O", "2i", 0.2585, 0.4477, 0.6554], ["O", "2i", 0.3106, 0.5075, 0.9332], ["O", "2i", 0.3334, 0.7278, 0.3988], ["O", "2i", 0.3742, 0.0922, 0.7391], ["O", "2i", 0.4259, 0.4174, 0.3619], ["O", "2i", 0.4709, 0.8216, 0.0788], ["O", "2i", 0.4952, 0.2325, 0.1849]], "relaxed_in": "r²SCAN+U (U = 2.5 eV on Fe)", "starting_structure": "a measured one from the Crystallography Open Database"}, "values": {"electron_mass_mₑ": "over 50", "electron_masses_by_direction_mₑ": {"at 19° from [1−1−1]": "over 50", "at 13° from [11−1]": "over 50", "at 19° from [1−11]": "over 50"}, "electron_density_of_states_mass_mₑ": 24, "effective_density_of_conduction_states_at_300_K_per_cm3": 2.9e+21, "distance_to_the_next_conduction_band_of_its_spin_eV": 0.0, "hole_mass_mₑ": 32, "hole_masses_by_direction_mₑ": {"along a": 11, "at 8° from the normal to the ac plane": "over 50", "at 20° from c": "over 50"}, "hole_density_of_states_mass_mₑ": 14, "effective_density_of_valence_states_at_300_K_per_cm3": 1.3e+21, "distance_to_the_next_valence_band_of_its_spin_eV": 0.0}, "ground_state": {"method": "r²SCAN+U", "program": "dft", "energy_above_hull_meV_per_atom": 94, "magnetic_order": "antiferromagnetic"}, "notes_on_the_results": {"notes": ["Electrons: 220 mₑ at 19° from [1−1−1], 310 at 13° from [11−1] and 410 at 19° from [1−11], with a harmonic mean of 300. Their density-of-states mass, with all bands and valleys, is 23.6 mₑ. At the edge's own wavevector, the next band of its spin lies 0.02 eV higher. Among the states within 0.1 eV of the edge, that vertical distance falls to zero.", "Holes: 11.1 mₑ along a, 490 at 8° from the normal to the ac plane and 1300 at 20° from c, with a harmonic mean of 32.3. Their density-of-states mass, with all bands and valleys, is 14.0 mₑ. At the edge's own wavevector, the next band of its spin lies 0.01 eV lower. Among the states within 0.1 eV of the edge, that vertical distance falls to zero.", "The magnetic cell is twice as large as the crystal's primitive cell. That folds the bands, so the next band can be the same one, brought from another wavevector.", "The interpolation failed our checks on a uniform k-mesh of 50 points, so these masses are from one of 144, with any finer points near the band edges."], "on_the_method": {"known_error": "We have no test on magnets or on bands as narrow as its electrons' and holes', whose masses depend strongly on the functional and the U, and whose real carriers often hop as small polarons."}}, "run_times": {"this_property": ["r²SCAN+U single point with band energies, 12 runs (108 atoms, 40 k-points, spin-polarised): from 1.8 min (bands at 26 k-points) to 7.7 min (bands at 160 k-points) on 16 vCPUs (AMD EPYC), summing to 62 min.", "BoltzTraP2, band interpolation and Boltzmann transport, 2 runs (108 atoms, 22 bands): 4 s (46 irreducible k-points) and 5 s (117 irreducible k-points) on 4 vCPUs (AMD EPYC).", "Together these used 17 vCPU-hours."]}}